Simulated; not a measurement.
{"formula": "Ag2CdGeTe3Se", "space_group": "Cm", "property": "point defect", "of": {"defect": "Cr on Ge's site"}, "method": {"name": "r²SCAN+rVV10 supercell at one k-point, searched from several starting structures in PBEsol, corrected for its size, and set against HSE06's band edges", "program": "VASP 6.6.1, with our DFT code for the band edges and the permittivity, and pydefect 0.10.1 for the correction", "known_error": "Twenty-nine levels of Ti to Cu, nearly all in tetrahedral semiconductors, were 0.2 eV from measured ones on average, but both in gaps of over 3.5 eV were 0.8 too high; formation energies were 0.5 eV off for Schottky and Frenkel pairs, nearly all in halides, and a like calculation of neutral oxygen vacancies was 0.8 eV off."}, "notes": ["The remaining notes are on the crystal's structure and ground state.", "The ground state's two gaps alone don't show whether spin–orbit coupling has inverted the bands.", "r²SCAN+rVV10 puts Cu's and Ag's filled d levels too high, so such a compound's gap is typically 0.6 to 1.1 eV too narrow, and can close.", "With spin–orbit coupling a gap in r²SCAN+rVV10 is usually too narrow, unless the bands are inverted, so it needn't be nearer the real one than the gap without."], "caution": "Some of these results are doubtful; see the notes after them.", "structure": {"cell": {"a": 8.714, "b": 8.848, "c": 7.561, "beta": 124.39}, "sites": [["Ag", "4b", 0, 0.2339, 0], ["Cd", "2a", 0.5094, 0, 0.4776], ["Ge", "2a", 0.0196, 0, 0.4802], ["Te", "2a", 0.6554, 0, 0.2217], ["Te", "4b", 0.1229, 0.234, 0.7317], ["Se", "2a", 0.1312, 0, 0.2537]], "relaxed_in": "r²SCAN+rVV10", "starting_structure": "a calculated one from the Open Quantum Materials Database"}, "values": {"host_band_gap_eV": 0.64, "stable_charges": [0, -1], "further_charges_may_be_stable": true, "transition_levels": [{"charges": "0/-1", "above_valence_band_eV": 0.58, "below_conduction_band_eV": 0.06}], "formation_energy_with_fermi_level_at_valence_band_top_eV": {"+1": 1.84, "0": 1.53, "-1": 2.11, "-2": 3.22}, "formation_energy_with_fermi_level_in_mid_gap_eV": 1.53, "growth_for_these_energies": {"favours_the_defect": "most", "chemical_potentials_from_elements_at_0_K_eV": {"Cr": -1.55, "Ge": -0.14}, "in_equilibrium_with": ["the phases into which the crystal would decompose, in its place", "elemental Te", "solid CdSe from the Materials Project", "solid GeTe from Alexandria", "solid CdTe from the Materials Project", "solid CdCr₂Se₄ from the Materials Project"]}, "unpaired_electrons": {"0": 2, "-1": 3}}, "ground_state": {"method": "r²SCAN+rVV10", "program": "our DFT code", "energy_above_hull_meV_per_atom": 27, "magnetic_order": "none"}, "notes_on_the_results": {"notes": ["Charges from +2 to −2 were calculated, in a supercell of 48 atoms whose images lie 11.6 Å apart. There, at one mean-value k-point, away from Γ, VASP relaxed 27 defect structures with PBEsol, and then, with r²SCAN+rVV10, the best at each charge that the defect held. A relaxation stops, often at its first step in the second functional, once it is predicted to gain under 4 meV more in the first or 8 meV in the second, and that gain is counted. One that runs out of steps may have up to 50 meV left. The size correction (after Kumagai and Oba) uses a static permittivity of 11.3 to 12.0 by axis, from our DFT code's perturbation theory with r²SCAN. That functional gives this crystal a direct gap of only 0.30 eV, so the permittivity is a rough one, from a coarse k-mesh that avoids the points of high symmetry.", "Aligned by the mean electrostatic potential, HSE06's valence-band top lies 0.27 eV below r²SCAN+rVV10's, and its conduction-band bottom 0.14 eV above r²SCAN+rVV10's, whose gap is 0.23 eV with the supercell's settings. These values leave out spin–orbit coupling, which narrows the ground state's gap by 0.11 eV. Unless it is said below, a deep level stays put while those edges move, so its depth changes by that edge's shift.", "No positive state was found to be stable in the gap (though the crossing (+1/0) lies only 0.31 eV inside the valence band).", "At a charge of 0, with two unpaired electrons and 76% of the atoms' spin on one Cr, it has 1 Se at 2.35 Å and 3 Te at 2.59 Å, where Ge had 1 Se at 2.40 Å and 3 Te at 2.61 Å. At a charge of −1, with three unpaired electrons and 85% of the atoms' spin on one Cr, it has 1 Se at 2.40 Å and 3 Te at 2.61 to 2.65 Å, where Ge had 1 Se at 2.40 Å and 3 Te at 2.61 Å.", "These energies put the crystal 27 meV per atom above its competing phases of other formulas, which is within the functional's error, so it is taken as level with them, which narrows the chemical potentials' range or fixes them.", "Where Cr has a partly filled d or f shell, its levels are less sure, since r²SCAN misplaces such a shell. At a charge of +2 a state with two unpaired electrons lay lowest in PBEsol, but had some of its charge in a band. So the one that was kept, with no unpaired electrons, may be an excited state, and that charge more stable than it seems.", "With the Fermi level at the valence-band top, the formation energy is 2.73 eV at a charge of +2. By these runs that charge is never stable, and in a larger cell the defect may not keep it.", "At a charge of +1 and −2, where it isn't stable, the last carriers may be the band's own, which only so small a cell holds near the defect. The level (0/−1) lies inside r²SCAN's own conduction band, and would leave the gap if it moved with that edge to HSE06's. The level (0/−1) lies so near the conduction-band bottom that the charge −1 may not be stable. Only the nearest neighbours are listed, so longer bonds may be left out."]}, "run_times": {"this_property": ["Our DFT code, r²SCAN single point, 2 runs (8 atoms): 9 s (36 k-points) and 26 s (180 k-points) on 4 vCPUs (AMD EPYC).", "Our DFT code, r²SCAN single point with band energies (8 atoms, 100 k-points, bands at 147 k-points): 17 s on 16 vCPUs (AMD EPYC).", "Our DFT code, r²SCAN single point with band energies, 3 runs (8 atoms): from 18 s (75 k-points, bands at 4 k-points) to 22 s (100 k-points, bands at 30 k-points) on 4 vCPUs (AMD EPYC), summing to 59 s.", "Our DFT code, HSE06 single point with band energies, 2 runs (8 atoms, 75 k-points): 2.5 min (bands at 3 k-points) and 5.2 min (bands at 5 k-points) on 16 vCPUs (AMD EPYC).", "Our DFT code, HSE06 single point (8 atoms, 75 k-points): 2.1 min on 16 vCPUs (AMD EPYC).", "Our DFT code, r²SCAN DFPT permittivity and Born charges with their ground state (8 atoms, 32 k-points): 3.3 min on 16 vCPUs (AMD EPYC).", "Our DFT code, r²SCAN DFPT Γ-point phonons with their ground state (8 atoms, 32 k-points): 12 min on 16 vCPUs (AMD EPYC).", "pydefect, finite-size charge corrections, 25 runs: 2 to 3 s each on 4 vCPUs, summing to 56 s.", "Its runs, timed or not, include those on the perfect crystal, and any on an element, but not those behind its hull of competing phases."]}}